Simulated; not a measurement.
{"material": "amorphous SiO₂/largely crystalline HfO₂ with an oxide layer of 50% Ge and 50% Sr", "family": "dipole layers between amorphous silica and largely crystalline hafnia", "design": {"dopant": "Ge", "codopant": "Sr", "share": 50}, "added_cations_1e14_per_cm2": {"Ge": 3.63, "Sr": 3.63}, "method": "Learned potentials made this structure. NEP89 quenched the two films, and PET-MAD relaxed them, and then, with every mass set to 25 u, melted the middle of the stack at 5000 K, held it at 3200 K for 4.5 ps, cooled it to 1400 K in 9 ps and then to 100 K, and relaxed it. r²SCAN at 500 eV (PAW, Γ point, dipole correction) then relaxed it for up to 12 steps, towards 0.12 eV/Å. Atoms tagged 0 stayed where the potentials put them, and those tagged 2 moved as one body. The undoped stacks' and crystalline oxides' values were calculated beforehand in the DFT code, with the same PAW files. A threshold shift is the vacuum step of a blank, which is the same stack with a layer of HfO₂, less this stack's.", "check_against_measurements": "This method missed its check: for six elements, differences between mean shifts were 0.32 V off, where 0.25 was allowed and predicting no change gives 0.44. That supports a large change's direction, and not its size. The other quantities are unchecked. No measured shift was compared for Ge. Measured with Sr alone, in other stacks: the most negative of five caps of unknown dose (Kirsch et al., Applied Physics Letters, 2008), whose shifts were 0.25 to 0.6 V in size (Sivasubramani et al., VLSI Symposium 2007).", "limits": "There is no silicon channel, gate metal or fixed charge, and the layer was put at the interface by hand. The potentials have no explicit long-range electrostatics. PET-MAD's energies favour large dipoles more than r²SCAN's do, so it probably exaggerates differences between layers. The slab's free faces can set its gap. The melt's height is fixed by an assumed volume for each oxide, which the added thickness mostly repeats.", "note": "This is one small glass. Its step scatters from glass to glass by 0.6 to 1.2 V, depending on the layer, so only the mean of many is a prediction. A state's shares are as the DFT code divides it among the atoms, and another division would give other shares.", "zero_of_the_shifts": "The blank only adds HfO₂ to HfO₂, which should shift nothing, yet its vacuum step lies 0.26 ± 0.05 V from that of the stack with no layer, for an unknown cause. So the zero of these shifts is unsure by about that much, and those from the blank were mostly more negative than the measured ones.", "threshold_shift_of_all_cells_V": {"mean": -0.64, "standard_error": 0.074, "cells": 128, "mean_from_the_stack_with_no_layer": -0.375}, "r2SCAN": {"vacuum_step_hafnia_less_silica_eV": -0.553, "slab_gap_eV": 4.063, "highest_filled_state_shares": {"O": 0.96, "Si": 0.0, "Hf": 0.04, "Ge": 0.0, "Sr": 0.0}, "lowest_empty_state_shares": {"O": 0.66, "Si": 0.07, "Hf": 0.07, "Ge": 0.12, "Sr": 0.08}, "threshold_shift_V": -1.446, "largest_force_left_eV_per_angstrom": 0.08, "dopants": {"Ge": {"effective_coordination_number": 3.92, "oxygen_bond_angstrom": 1.756, "share_of_its_oxygens_on_Si": 0.19, "share_of_its_oxygens_on_Hf": 0.75}, "Sr": {"effective_coordination_number": 4.7, "oxygen_bond_angstrom": 2.548, "share_of_its_oxygens_on_Si": 0.32, "share_of_its_oxygens_on_Hf": 0.68}}, "Si_O_Si_bridges": 45, "oxygens_on_one_Si": 6, "O_O_bonds": 0}, "HSE06_on_that_structure": {"vacuum_step_hafnia_less_silica_eV": -0.638, "slab_gap_eV": 5.133}, "structure_from_the_learned_potentials": {"cell_angstrom": [10.5, 10.5, 29.0], "elements": "O O O O Si O O Si O O O Si O O Si O O Si O O O O O O O O O O Si O Si O Si O O Si O Si O O O O Si O Si O O Si O O Si Si Si O O Si O O O O O Si Si O Si Si O Si Si Si O O O O O O O O O O O Hf Hf O Hf Hf O O O O O O O O O O O O O Hf O Hf O Hf O O O Hf O O O O Hf O O O O O Hf O Hf O Hf Hf Hf Hf Hf Hf Hf Hf O O O Hf Hf O O Hf O O O Hf O Hf Ge O O O O Sr Ge Sr Sr O O O Sr O Ge O O Ge O O", "tags": "10111101010011110011001101001001100010001001010101010111000000010100100111211111222121211122212122222212121112221111221211211111212212222222111211111111111111111111", "positions_angstrom": [[1.268, 1.715, 10.012], [8.316, 8.392, 5.349], [3.521, 3.028, 13.939], [9.072, 2.186, 13.894], [1.49, 2.156, 11.538], [9.002, 4.948, 12.069], [6.318, 6.711, 5.171], [4.077, 3.307, 12.438], [1.421, 1.264, 5.425], [7.03, 0.4, 12.459], [6.534, 1.057, 5.85], [5.37, 5.598, 5.862], [4.888, 9.499, 10.214], [4.38, 5.226, 9.6], [9.59, 8.3, 12.809], [0.183, 3.032, 11.967], [9.181, 1.003, 5.491], [1.27, 0.757, 8.722], [10.443, 9.127, 11.718], [7.852, 2.653, 11.457], [0.269, 9.429, 5.625], [5.67, 9.144, 5.657], [8.293, 7.467, 12.147], [3.469, 7.543, 8.985], [2.613, 5.385, 7.466], [6.646, 5.69, 11.078], [7.86, 4.992, 8.027], [8.038, 2.604, 7.207], [5.037, 5.722, 11.008], [3.978, 0.631, 5.626], [2.709, 4.539, 6.081], [8.935, 6.265, 9.846], [3.839, 8.319, 10.388], [3.137, 3.019, 6.379], [5.168, 0.045, 7.923], [8.206, 8.943, 8.25], [1.023, 9.752, 9.366], [0.126, 0.5, 6.008], [1.202, 4.577, 5.489], [2.591, 0.856, 7.795], [2.72, 3.228, 11.492], [9.595, 8.329, 7.671], [6.825, 8.054, 5.932], [4.536, 7.213, 11.375], [2.78, 1.459, 6.294], [4.427, 4.873, 12.248], [8.992, 4.563, 5.687], [8.189, 6.13, 11.26], [10.44, 6.802, 5.697], [6.346, 1.162, 9.964], [10.389, 5.257, 6.17], [1.079, 8.668, 10.603], [3.793, 6.082, 8.306], [10.491, 7.087, 13.493], [9.531, 3.7, 9.828], [6.628, 1.59, 11.499], [3.939, 5.173, 5.194], [8.042, 10.459, 7.684], [7.034, 8.044, 7.561], [0.086, 0.824, 7.62], [4.993, 6.322, 7.263], [9.786, 8.22, 6.056], [7.77, 4.099, 6.677], [7.388, 9.26, 9.632], [9.235, 4.966, 8.896], [6.01, 10.222, 9.327], [6.305, 4.276, 6.019], [5.329, 0.082, 6.3], [9.206, 3.457, 11.415], [7.97, 1.132, 6.572], [10.423, 5.112, 7.804], [0.978, 7.088, 10.458], [7.412, 2.399, 19.06], [7.254, 5.201, 18.685], [5.721, 7.12, 23.775], [9.48, 7.18, 20.195], [6.531, 1.977, 14.849], [5.103, 2.913, 16.641], [4.262, 0.14, 20.244], [3.29, 6.936, 16.037], [8.483, 1.868, 22.013], [1.763, 8.865, 23.401], [4.35, 0.116, 22.302], [8.983, 8.783, 17.849], [9.597, 3.618, 22.302], [9.86, 2.746, 15.54], [5.762, 5.363, 21.819], [0.276, 4.737, 15.09], [6.44, 9.948, 15.24], [6.897, 10.275, 19.959], [8.163, 7.114, 23.828], [2.911, 0.116, 23.826], [3.234, 5.366, 22.014], [4.797, 3.485, 20.085], [0.47, 7.118, 23.773], [9.708, 5.538, 17.981], [5.721, 3.616, 23.777], [0.513, 8.864, 21.816], [2.911, 3.616, 23.829], [1.763, 5.366, 23.401], [8.162, 0.115, 23.826], [7.015, 8.865, 23.403], [6.065, 5.012, 14.794], [1.763, 1.864, 23.402], [4.12, 8.479, 17.922], [0.511, 5.366, 21.815], [1.58, 7.184, 18.856], [2.03, 8.216, 17.33], [4.618, 7.093, 20.228], [3.234, 1.867, 22.013], [8.485, 8.865, 22.012], [8.483, 5.367, 22.011], [9.938, 0.14, 17.712], [9.701, 0.062, 19.8], [10.135, 2.266, 17.754], [0.699, 7.515, 16.088], [8.162, 3.617, 23.829], [5.761, 1.858, 21.82], [5.528, 5.316, 19.676], [0.511, 1.857, 21.817], [5.793, 1.556, 19.644], [1.288, 10.082, 17.601], [7.014, 1.864, 23.404], [5.256, 0.83, 16.047], [5.261, 8.981, 19.606], [0.546, 5.618, 19.558], [8.744, 3.661, 18.484], [7.934, 0.477, 14.276], [4.348, 3.617, 22.306], [8.115, 6.847, 17.64], [2.911, 7.116, 23.827], [5.762, 8.864, 21.819], [9.172, 0.723, 15.964], [9.6, 0.117, 22.3], [7.014, 5.366, 23.404], [3.234, 8.866, 22.012], [0.471, 3.618, 23.771], [4.349, 7.118, 22.303], [5.721, 0.117, 23.775], [0.47, 0.116, 23.773], [8.118, 3.61, 16.384], [8.478, 8.939, 19.84], [9.84, 3.812, 20.149], [9.6, 7.117, 22.3], [2.488, 1.588, 14.327], [1.364, 2.261, 15.441], [4.522, 5.517, 17.967], [5.266, 2.365, 11.979], [6.333, 7.222, 16.619], [2.84, 4.35, 16.572], [10.257, 6.404, 15.183], [6.688, 7.426, 14.293], [1.33, 5.544, 12.125], [1.834, 1.108, 12.732], [3.51, 0.458, 15.119], [6.911, 7.796, 19.129], [1.438, 2.101, 19.641], [5.333, 0.474, 17.972], [6.432, 3.597, 15.645], [2.595, 8.939, 11.193], [8.602, 6.671, 15.637], [4.69, 7.001, 17.066], [1.77, 4.297, 18.811], [8.88, 9.202, 13.896]]}, "structure_after_r2SCAN": {"cell_angstrom": [10.5, 10.5, 29.0], "elements": "O O O O Si O O Si O O O Si O O Si O O Si O O O O O O O O O O Si O Si O Si O O Si O Si O O O O Si O Si O O Si O O Si Si Si O O Si O O O O O Si Si O Si Si O Si Si Si O O O O O O O O O O O Hf Hf O Hf Hf O O O O O O O O O O O O O Hf O Hf O Hf O O O Hf O O O O Hf O O O O O Hf O Hf O Hf Hf Hf Hf Hf Hf Hf Hf O O O Hf Hf O O Hf O O O Hf O Hf Ge O O O O Sr Ge Sr Sr O O O Sr O Ge O O Ge O O", "tags": "10111101010011110011001101001001100010001001010101010111000000010100100111211111222121211122212122222212121112221111221211211111212212222222111211111111111111111111", "positions_angstrom": [[1.238, 1.73, 9.997], [8.316, 8.392, 5.349], [3.505, 3.149, 13.859], [9.024, 2.464, 13.829], [1.472, 2.227, 11.504], [9.018, 5.031, 12.083], [6.318, 6.711, 5.171], [4.034, 3.395, 12.35], [1.421, 1.264, 5.425], [6.964, 0.531, 12.456], [6.534, 1.057, 5.85], [5.37, 5.598, 5.862], [4.861, 9.56, 10.201], [4.411, 5.242, 9.582], [9.538, 8.464, 12.773], [0.173, 3.092, 11.954], [9.181, 1.003, 5.491], [1.27, 0.757, 8.722], [10.43, 9.245, 11.675], [7.773, 2.78, 11.429], [0.269, 9.429, 5.625], [5.67, 9.144, 5.657], [8.291, 7.568, 12.088], [3.459, 7.55, 8.976], [2.613, 5.385, 7.466], [6.681, 5.717, 11.037], [7.86, 4.992, 8.027], [8.038, 2.604, 7.207], [5.076, 5.771, 10.977], [3.978, 0.631, 5.626], [2.709, 4.539, 6.081], [8.947, 6.292, 9.819], [3.845, 8.346, 10.368], [3.137, 3.019, 6.379], [5.168, 0.045, 7.923], [8.206, 8.943, 8.25], [1.062, 9.75, 9.352], [0.126, 0.5, 6.008], [1.202, 4.577, 5.489], [2.591, 0.856, 7.795], [2.67, 3.33, 11.421], [9.595, 8.329, 7.671], [6.825, 8.054, 5.932], [4.618, 7.275, 11.321], [2.78, 1.459, 6.294], [4.427, 4.946, 12.201], [8.992, 4.563, 5.687], [8.208, 6.198, 11.245], [10.44, 6.802, 5.697], [6.376, 1.192, 9.921], [10.389, 5.257, 6.17], [1.08, 8.698, 10.62], [3.793, 6.082, 8.306], [10.439, 7.296, 13.515], [9.508, 3.729, 9.86], [6.58, 1.686, 11.45], [3.939, 5.173, 5.194], [8.042, 10.459, 7.684], [7.034, 8.044, 7.561], [0.086, 0.824, 7.62], [4.993, 6.322, 7.263], [9.786, 8.22, 6.056], [7.77, 4.099, 6.677], [7.384, 9.264, 9.63], [9.235, 4.966, 8.896], [6.017, 10.243, 9.329], [6.305, 4.276, 6.019], [5.329, 0.082, 6.3], [9.172, 3.514, 11.465], [7.97, 1.132, 6.572], [10.423, 5.112, 7.804], [0.938, 7.12, 10.531], [7.3, 2.767, 19.007], [7.168, 5.566, 18.674], [5.595, 7.512, 23.765], [9.339, 7.553, 20.169], [6.504, 2.273, 14.755], [5.042, 3.295, 16.491], [4.149, 0.528, 20.224], [3.205, 7.264, 16.015], [8.358, 2.261, 22.002], [1.638, 9.258, 23.391], [4.224, 0.509, 22.292], [8.876, 9.149, 17.84], [9.472, 4.011, 22.292], [9.806, 3.027, 15.492], [5.636, 5.755, 21.809], [0.233, 5.023, 15.097], [6.425, 10.282, 15.298], [6.775, 10.658, 19.954], [8.037, 7.507, 23.817], [2.785, 0.508, 23.815], [3.109, 5.759, 22.003], [4.702, 3.88, 20.061], [0.344, 7.51, 23.763], [9.625, 5.892, 17.952], [5.595, 4.008, 23.766], [0.388, 9.257, 21.806], [2.786, 4.008, 23.819], [1.637, 5.758, 23.391], [8.037, 0.508, 23.815], [6.89, 9.257, 23.392], [6.125, 5.314, 14.589], [1.638, 2.256, 23.391], [4.032, 8.843, 17.894], [0.386, 5.759, 21.805], [1.479, 7.531, 18.845], [1.946, 8.554, 17.326], [4.506, 7.477, 20.219], [3.108, 2.26, 22.002], [8.36, 9.258, 22.002], [8.357, 5.759, 22.001], [9.856, 0.472, 17.702], [9.589, 0.437, 19.774], [10.05, 2.609, 17.697], [0.615, 7.829, 16.101], [8.036, 4.01, 23.818], [5.636, 2.25, 21.809], [5.441, 5.708, 19.671], [0.385, 2.25, 21.807], [5.683, 1.947, 19.64], [1.2, 10.418, 17.587], [6.888, 2.257, 23.393], [5.209, 1.193, 16.015], [5.142, 9.356, 19.605], [0.421, 5.977, 19.558], [8.644, 4.01, 18.432], [7.893, 0.726, 14.262], [4.223, 4.01, 22.295], [8.024, 7.204, 17.643], [2.786, 7.508, 23.816], [5.636, 9.256, 21.808], [9.154, 1.004, 15.901], [9.474, 0.509, 22.29], [6.889, 5.758, 23.393], [3.108, 9.258, 22.002], [0.345, 4.01, 23.761], [4.224, 7.51, 22.292], [5.596, 0.509, 23.764], [0.345, 0.509, 23.763], [8.062, 3.919, 16.312], [8.349, 9.326, 19.83], [9.7, 4.185, 20.12], [9.474, 7.509, 22.29], [2.439, 1.766, 14.302], [1.302, 2.528, 15.339], [4.431, 5.89, 17.969], [5.183, 2.43, 11.845], [6.245, 7.523, 16.581], [2.751, 4.676, 16.644], [10.182, 6.686, 15.226], [6.636, 7.719, 14.25], [1.214, 5.598, 12.257], [1.835, 1.202, 12.711], [3.455, 0.678, 15.157], [6.789, 8.182, 19.099], [1.324, 2.435, 19.642], [5.225, 0.907, 17.943], [6.408, 3.921, 15.502], [2.605, 8.942, 11.198], [8.527, 6.973, 15.643], [4.6, 7.363, 17.044], [1.652, 4.647, 18.836], [8.794, 9.414, 13.8]]}, "run_times": ["melt and quench of 2 cells with the learned potential PET-MAD, 64 runs (164 atoms): 3,518 to 6,139 s each on 4 vCPUs (AMD EPYC).", "r²SCAN relaxation, 128 runs (164 atoms): 112 to 991 s each on 16 vCPUs (AMD EPYC, Intel Xeon).", "HSE06 single point, 4 runs (164 atoms): 433 to 729 s each on 16 vCPUs (AMD EPYC, Intel Xeon)."]}